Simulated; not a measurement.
{"formula": "CaAl2As2O7", "space_group": "R32", "property": "lattice thermal conductivity", "of": {"temperature_K": 600}, "method": {"name": "the phonons' Boltzmann equation with three-phonon, four-phonon and isotope scattering, and wave-like tunnelling between branches, on forces from r²SCAN", "program": "The DFT code, phono3py 4.13 and FourPhonon 1.3, with our own scripts for the force constants", "known_error": "In our test of r²SCAN near 300 K on 44 crystals that are bonded in three dimensions, it lay typically 13% above single crystals' measured values and 50% above polycrystals', and one in ten was off by a factor of 2."}, "notes": ["The crystal is taken as perfectly ordered, and any mixing of its elements on one kind of site, as in a solid solution, would usually lower the conductivity, and greatly if their masses differ widely.", "The conductivity is a mean over directions, for the perfect lattice as it is at 0 K, whether or not that survives to this temperature.", "The force constants were fitted to the forces in 118 randomly displaced supercells, with Born charges found by perturbation theory with r²SCAN.", "The strongest bonds set the cubic forces' share, which says little of a loosely held atom.", "The carriers' medians are weighted by the heat that each mode carries, and that of the free path needn't be the product of the other two. These medians follow whichever modes still carry the heat, so more scattering can raise them.", "Branches are counted from the lowest at each wavevector.", "The phonons' mesh has 729 wavevectors, and a listed mode's share of the heat is that of all its equivalent wavevectors together. The modes nearest Γ also stand for the longer waves that the mesh misses, so their shares, and those of the lowest frequencies, depend on the mesh. The four-phonon rates are sampled at random, so the lifetime and share of a mode that is scattered mostly that way can be far off.", "Tunnelling between branches is in the conductivity, and is left out of the shares of the heat and of the medians.", "The grains' walls are taken to scatter every phonon. The values by axis within one grain have the bulk crystal's tunnelling.", "An element's sites are numbered in the order in which the structure lists them.", "Wavevectors q are in the reciprocal axes of the conventional cell.", "The remaining notes are on the crystal's structure and ground state.", "The gap in r²SCAN is typically 20 to 30% too narrow, by our tests."], "values": {"conductivity_W_per_m_K": 2.9, "conductivity_by_axis_W_per_m_K": {"a": 3.1, "b": 3.1, "c": 2.5}, "isotopically_pure_conductivity_W_per_m_K": 2.9, "conductivity_in_100_nm_grains_W_per_m_K": 2.5, "conductivity_by_axis_within_one_100_nm_grain_W_per_m_K": {"a": 2.7, "b": 2.7, "c": 2.1}, "frequency_below_which_heat_is_carried_in_100_nm_grains_cm-1": {"50%": 76, "90%": 210}, "percent_of_heat_by_the_lowest_three_branches_in_100_nm_grains": 60, "lattice_thermal_diffusivity_mm2_per_s": 1.1, "isochoric_heat_capacity_MJ_per_m3_K": 2.59, "heat_carriers": {"median_free_path_nm": 10, "median_speed_km_per_s": 3.1, "median_lifetime_ps": 3.0, "percent_of_heat_capacity_that_carries_half_the_heat": 1.5}, "frequency_below_which_heat_is_carried_cm-1": {"50%": 71, "90%": 183}, "percent_of_heat_by_frequency_cm-1": {"0 to 50": 27, "50 to 100": 45, "100 to 150": 15, "150 to 200": 4, "200 to 250": 1, "250 to 300": 1, "300 to 350": 1, "350 to 400": 1, "over 400": 5}, "percent_of_heat_by_branch": {"1": 19, "2": 26, "3": 19, "4": 9, "5": 9, "6": 4, "7 to 36": 13}, "modes_that_carry_the_most_heat": [{"branch": 3, "at": "q = (1/9, 0, 0)", "equivalent_wavevectors": 6, "frequency_cm-1": 55, "speed_km_per_s": 6.3, "lifetime_ps": 5.5, "percent_of_heat": 3.7}, {"branch": 2, "at": "q = (1/9, 0, 0)", "equivalent_wavevectors": 6, "frequency_cm-1": 28, "speed_km_per_s": 3.3, "lifetime_ps": 19, "percent_of_heat": 3.5}, {"branch": 3, "at": "q = (0, 1/9, 1/3)", "equivalent_wavevectors": 6, "frequency_cm-1": 56, "speed_km_per_s": 6.0, "lifetime_ps": 6.2, "percent_of_heat": 3.0}, {"branch": 2, "at": "q = (1/9, 0, 1/3)", "equivalent_wavevectors": 6, "frequency_cm-1": 30, "speed_km_per_s": 4.0, "lifetime_ps": 13, "percent_of_heat": 2.9}, {"branch": 1, "at": "q = (1/9, 0, 1/3)", "equivalent_wavevectors": 6, "frequency_cm-1": 27, "speed_km_per_s": 3.2, "lifetime_ps": 19, "percent_of_heat": 2.7}, {"branch": 2, "at": "q = (0, 1/9, 1/3)", "equivalent_wavevectors": 6, "frequency_cm-1": 32, "speed_km_per_s": 4.0, "lifetime_ps": 9.6, "percent_of_heat": 2.0}, {"branch": 3, "at": "q = (1/9, 0, 1/3)", "equivalent_wavevectors": 6, "frequency_cm-1": 58, "speed_km_per_s": 5.6, "lifetime_ps": 4.2, "percent_of_heat": 1.8}, {"branch": 2, "at": "q = (1/9, 1/9, 1/3)", "equivalent_wavevectors": 12, "frequency_cm-1": 48, "speed_km_per_s": 3.4, "lifetime_ps": 7.1, "percent_of_heat": 1.7}], "heat_capacity_weighted_anharmonic_linewidth_percent_of_frequency": 3.6, "cubic_forces_at_classical_thermal_displacements_percent_of_harmonic": 21, "four_phonon_percent_of_heat_carrying_phonons_scattering": 16, "tunnelling_percent_of_conductivity": 16}, "structure": {"cell": {"a": 5.112, "c": 22.973}, "sites": [["Ca", "3a", 0, 0, 0], ["Al", "6c", 0, 0, 0.4262], ["As", "6c", 0, 0, 0.2293], ["O", "3b", 0, 0, 0.5], ["O", "18f", 0.0134, 0.3859, 0.9352]], "relaxed_in": "r²SCAN", "starting_structure": "a calculated one from the Open Quantum Materials Database"}, "ground_state": {"method": "r²SCAN", "program": "dft", "energy_above_hull_meV_per_atom": 18, "magnetic_order": "none"}, "notes_on_the_results": {"notes": ["The conductivity would be 18% higher without four-phonon scattering, and unchanged in the relaxation-time approximation.", "Our own correction for the longest sound waves, which phono3py's mesh samples poorly, gives 9% of the conductivity.", "Tunnelling isn't calculated again for the mean values without four-phonon scattering, with one isotope of each element and in grains, but is held at 0.45 W/(m K).", "By the fitted force constants, the lowest optical mode at Γ is 58 cm⁻¹, moving the atoms mostly perpendicular to c, with 47% of its kinetic energy on As, 40% on O (39% on O2) and 13% on Al; and the lowest mode of the waves that double the cell, at q = (0, 0, 3/2), is 34 cm⁻¹, moving the atoms mostly perpendicular to c, with 49% of its kinetic energy on As, 32% on O (31% on O2) and 12% on Al. Under 40 cm⁻¹ the fit can be off by tens of cm⁻¹, and can hide a weak instability.", "A separate calculation of its harmonic spectrum, by frozen waves, found no imaginary mode at its own wavevectors."]}, "run_times": {"this_property": ["Drawing of randomly displaced supercells: 2 s on 4 vCPUs (AMD EPYC).", "r²SCAN single point, 78 runs: from 12 s (36 atoms, 2×2×2 k-mesh) to 28 s (48 atoms, 2×2×2 k-mesh) on 4 vCPUs (AMD EPYC), summing to 26 min.", "r²SCAN single point, 44 runs (60 atoms): from 8 s (6 k-points) to 19 s (12 k-points) on 16 vCPUs (AMD EPYC), summing to 8.3 min.", "r²SCAN DFPT permittivity and Born charges with their ground state (12 atoms, 49 k-points, further k-points of its own for the field's response): 19 s on 4 vCPUs (AMD EPYC).", "phono3py and FourPhonon, phonon Boltzmann transport with three-phonon scattering and randomly sampled four-phonon processes, after a fit of force constants to given forces (12 atoms, 729 three-phonon q-points): 4.2 min on 16 vCPUs (Intel Xeon).", "Together these used 5.1 vCPU-hours."]}}